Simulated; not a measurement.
{"formula": "K2AgIn3F12", "space_group": "R-3m", "property": "spin–orbit splittings at the band edges", "method": {"name": "r²SCAN with spin–orbit coupling", "program": "dft", "known_error": "In our tests on 11 semiconductors with no atom heavier than tellurium, r²SCAN's split-off energies were typically 5% under the measured ones (in Carrier and Wei, arXiv:cond-mat/0403409), while its gaps are usually too narrow, and its spin splittings have had only one test against measurement (Sakano et al., arXiv:1205.3005)."}, "notes": ["The bands, and so the gap, were made self-consistent with spin–orbit coupling, with no atom moved.", "The crystal has an inversion, which with time reversal keeps every level twofold, so no band's spins are split.", "The remaining notes are on the crystal's structure and ground state.", "r²SCAN puts Cu's and Ag's filled d levels too high, so such a compound's gap is typically 1 to 2 eV too narrow, and can close."], "values": {"r²SCAN_gap_without_the_coupling_eV": 2.95, "r²SCAN_gap_with_the_coupling_eV": 2.78, "valence_top_at": "Γ", "conduction_bottom_at": "Γ", "valence_spin_splitting_meV": 0, "valence_spin_splitting_coefficient_α_eV_Å": 0, "conduction_spin_splitting_meV": 0, "conduction_spin_splitting_coefficient_α_eV_Å": 0}, "structure": {"cell": {"a": 7.941, "c": 17.181}, "sites": [["K", "6c", 0, 0, 0.3723], ["Ag", "3a", 0, 0, 0], ["In", "9d", 0.5, 0, 0.5], ["F", "18h", 0.1306, 0.8694, 0.157], ["F", "18h", 0.1554, 0.8446, 0.716]], "relaxed_in": "r²SCAN", "starting_structure": "a calculated one from the Alexandria database"}, "ground_state": {"method": "r²SCAN", "program": "dft", "energy_above_hull_meV_per_atom": 63, "magnetic_order": "none"}, "notes_on_the_results": {"notes": ["Without the coupling, neither edge is a threefold level that lies clear of the other bands, so no split-off energy is given."]}, "run_times": {"this_property": ["r²SCAN+SOC single point with band energies (18 atoms, 3×3×3 k-mesh, with a search for the band edges over many further k-points): 9 s on 16 vCPUs (Intel Xeon)."]}}